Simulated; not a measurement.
{"formula": "Ti4ZnInC2", "space_group": "P-6m2", "property": "plasma frequency and Fermi velocity", "method": {"name": "r²SCAN", "program": "The DFT code and BoltzTraP2 26.3.1", "known_error": "In our tests on 28 metals, its plasma frequencies missed the measured ones by 13% in the median and were mostly too high, most of all in the magnets Fe and FeSn, at 1.7 and 2.6 times the measured."}, "notes": ["BoltzTraP2 interpolated the bands from 144 irreducible k-points. The sums over the Fermi surface are at 300 K, without spin–orbit coupling. The plasma frequency is Drude's, unscreened. All electrons are taken to have one mean free path λ, which isn't calculated. Correlations that make electrons heavier are left out."], "values": {"plasma_frequency_eV": 3.85, "rms_fermi_velocity_1e5_m_per_s": 4.24, "resistivity_times_mean_free_path_1e-16_ohm_m2": 14.9, "lowest_plasma_frequency_eV": 1.5, "highest_plasma_frequency_eV": 4.59, "resistivity_times_mean_free_path_along_best_axis_1e-16_ohm_m2": 10.7, "resistivity_times_mean_free_path_along_worst_axis_1e-16_ohm_m2": 69.2}, "structure": {"cell": {"a": 3.09, "c": 13.902}, "sites": [["Ti", "2g", 0, 0, 0.3247], ["Ti", "2h", "1/3", "2/3", 0.1617], ["Zn", "1a", 0, 0, 0], ["In", "1d", "1/3", "2/3", 0.5], ["C", "2i", "2/3", "1/3", 0.2441]], "relaxed_in": "r²SCAN", "starting_structure": "a calculated one from the Open Quantum Materials Database"}, "ground_state": {"method": "r²SCAN", "program": "dft", "energy_above_hull_meV_per_atom": 39, "magnetic_order": "none"}, "notes_on_the_results": {"notes": ["The plasma frequency is 4.59 eV in the ab plane and 1.50 along c, with a root mean square of 3.85. On their own k-mesh, these sums have 0.45 states per eV and atom at the Fermi level.", "The resistivity times λ is 10.7 × 10⁻¹⁶ Ω m² in the ab plane and 69.2 along c, with a harmonic mean of 14.9."]}, "run_times": {"this_property": ["r²SCAN single point with band energies, 2 runs (8 atoms, 507 k-points): 19 s (bands at 81 k-points) and 23 s (bands at 144 k-points) on 4 vCPUs (AMD EPYC).", "r²SCAN single point with band energies (8 atoms, 507 k-points, bands at 320 k-points): 13 s on 16 vCPUs (AMD EPYC).", "BoltzTraP2, band interpolation and Boltzmann transport, 2 runs (8 atoms, 5 bands): 3 s (81 irreducible k-points) and 3 s (144 irreducible k-points) on 4 vCPUs (AMD EPYC).", "Together these used 6.7 vCPU-minutes."]}}